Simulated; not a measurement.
{"series": "recombinative desorption, as the crystal changes (reaction: Br* + H* → HBr(g); face: (001)-2×1; cover of the other sites: none; site: the two atoms of one dimer)", "what_changes": "the crystal", "about": "These values are gathered from the members' own records, and the series may have further members that aren't given here. A pair of members is compared in the methods that have both. The methods disagree on it if two put it in opposite orders, each by more than any stated margin, and it's otherwise too close to tell if one is within that margin. Signs are counted likewise. A percentage is null where the mean size is within the margin. Agreement between methods doesn't show that they're right.", "quantities": [{"quantity": "the largest rise on the whole way from the reactants to the products, any desorption included, in eV", "methods_and_checks": ["Plane-wave PAW DFT on slabs in the DFT code, with no zero-point terms. A learned potential proposed the structures, r²SCAN+rVV10 converged them, and any other method is a single point on those. This sort of step missed our check against measurements. Against 6 measured barriers to the desorption of H₂ from Si, Ge and diamond, and of HCl and HBr from Ge, with zero-point terms added and the lowest of our mechanisms for each, r²SCAN+rVV10 was off by 0.33 eV on average (15% of their mean size), and too high in 4. On the same structures the error was 0.34 eV (15%) in HSE06-D3(BJ), 0.43 eV (19%) in rev-vdW-DF2, 0.49 eV (21%) in RPBE. Of 8 differences over 0.3 eV between those cases, r²SCAN+rVV10 had the right sign in 8, and was off by 0.63 eV (39%) on average. Most of the references rest on desorption peaks with an assumed prefactor, and are uncertain by about 15%. The largest misses, on diamond, are each for one mechanism. RPBE has no dispersion term, so can put a state that dispersion binds, as it does a large adsorbed molecule, far too high. The methods' agreement is therefore also counted without it."], "members": [{"member": "Ge, at the two atoms of one dimer (Ge–Br and Ge–H)", "note": "No saddle was found.", "r²SCAN+rVV10": 2.11, "HSE06-D3(BJ)": 2.1, "rev-vdW-DF2": 1.74, "RPBE": 1.44}, {"member": "Si, at the two atoms of one dimer (Si–Br and Si–H)", "note": "No saddle was found. Its own record lists a doubt.", "r²SCAN+rVV10": 3.0, "HSE06-D3(BJ)": 2.97, "rev-vdW-DF2": 2.73, "RPBE": 2.36}], "agreement": {"margin": 0.03, "all methods but RPBE": {"on_each_member's_sign": {"agree": 2, "disagree": 0}, "on_each_pair's_order": {"agree": 1, "disagree": 0}}, "all methods": {"on_each_member's_sign": {"agree": 2, "disagree": 0}, "on_each_pair's_order": {"agree": 1, "disagree": 0}}, "HSE06-D3(BJ) against r²SCAN+rVV10": {"on_each_member's_sign": {"agree": 2, "disagree": 0}, "on_each_pair's_order": {"agree": 1, "disagree": 0}, "mean_difference": -0.02, "mean_absolute_difference_as_percent_of_the_mean_size": 0.8, "mean_absolute_difference_in_changes_between_members_as_percent_of_their_mean_size": 2.2}, "rev-vdW-DF2 against r²SCAN+rVV10": {"on_each_member's_sign": {"agree": 2, "disagree": 0}, "on_each_pair's_order": {"agree": 1, "disagree": 0}, "mean_difference": -0.32, "mean_absolute_difference_as_percent_of_the_mean_size": 12.5, "mean_absolute_difference_in_changes_between_members_as_percent_of_their_mean_size": 11.2}, "RPBE against r²SCAN+rVV10": {"on_each_member's_sign": {"agree": 2, "disagree": 0}, "on_each_pair's_order": {"agree": 1, "disagree": 0}, "mean_difference": -0.655, "mean_absolute_difference_as_percent_of_the_mean_size": 25.6, "mean_absolute_difference_in_changes_between_members_as_percent_of_their_mean_size": 3.4}}}, {"quantity": "the reaction energy, in eV", "methods_and_checks": ["Plane-wave PAW DFT on slabs in the DFT code, with no zero-point terms. A learned potential proposed the structures, r²SCAN+rVV10 converged them, and any other method is a single point on those. This sort of step missed our check against measurements. Against 6 measured barriers to the desorption of H₂ from Si, Ge and diamond, and of HCl and HBr from Ge, with zero-point terms added and the lowest of our mechanisms for each, r²SCAN+rVV10 was off by 0.33 eV on average (15% of their mean size), and too high in 4. On the same structures the error was 0.34 eV (15%) in HSE06-D3(BJ), 0.43 eV (19%) in rev-vdW-DF2, 0.49 eV (21%) in RPBE. Of 8 differences over 0.3 eV between those cases, r²SCAN+rVV10 had the right sign in 8, and was off by 0.63 eV (39%) on average. Most of the references rest on desorption peaks with an assumed prefactor, and are uncertain by about 15%. The largest misses, on diamond, are each for one mechanism. RPBE has no dispersion term, so can put a state that dispersion binds, as it does a large adsorbed molecule, far too high. The methods' agreement is therefore also counted without it."], "members": [{"member": "Ge, at the two atoms of one dimer (Ge–Br and Ge–H)", "r²SCAN+rVV10": 2.11, "HSE06-D3(BJ)": 2.1, "rev-vdW-DF2": 1.74, "RPBE": 1.44}, {"member": "Si, at the two atoms of one dimer (Si–Br and Si–H)", "note": "Its own record lists a doubt.", "r²SCAN+rVV10": 3.0, "HSE06-D3(BJ)": 2.97, "rev-vdW-DF2": 2.73, "RPBE": 2.36}], "agreement": {"margin": 0.03, "all methods but RPBE": {"on_each_member's_sign": {"agree": 2, "disagree": 0}, "on_each_pair's_order": {"agree": 1, "disagree": 0}}, "all methods": {"on_each_member's_sign": {"agree": 2, "disagree": 0}, "on_each_pair's_order": {"agree": 1, "disagree": 0}}, "HSE06-D3(BJ) against r²SCAN+rVV10": {"on_each_member's_sign": {"agree": 2, "disagree": 0}, "on_each_pair's_order": {"agree": 1, "disagree": 0}, "mean_difference": -0.02, "mean_absolute_difference_as_percent_of_the_mean_size": 0.8, "mean_absolute_difference_in_changes_between_members_as_percent_of_their_mean_size": 2.2}, "rev-vdW-DF2 against r²SCAN+rVV10": {"on_each_member's_sign": {"agree": 2, "disagree": 0}, "on_each_pair's_order": {"agree": 1, "disagree": 0}, "mean_difference": -0.32, "mean_absolute_difference_as_percent_of_the_mean_size": 12.5, "mean_absolute_difference_in_changes_between_members_as_percent_of_their_mean_size": 11.2}, "RPBE against r²SCAN+rVV10": {"on_each_member's_sign": {"agree": 2, "disagree": 0}, "on_each_pair's_order": {"agree": 1, "disagree": 0}, "mean_difference": -0.655, "mean_absolute_difference_as_percent_of_the_mean_size": 25.6, "mean_absolute_difference_in_changes_between_members_as_percent_of_their_mean_size": 3.4}}}]}